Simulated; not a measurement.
{"formula": "Ba3Au2P4", "space_group": "C2/m", "property": "band gap", "method": {"name": "HSE06, without phonons or spin–orbit coupling, but for the values that name the coupling", "program": "dft", "known_error": "In our tests HSE06 closed several narrow gaps, of up to 0.3 eV, and an optical one of 0.75 eV. A zero can also be false where the real crystal has a lower symmetry."}, "values": {"band_gap_eV": 0.0, "band_gap_with_spin_orbit_eV": 0.0}, "structure": {"cell": {"a": 11.79, "b": 4.41, "c": 8.556, "beta": 93.83}, "sites": [["Ba", "2a", 0, 0, 0], ["Ba", "4i", 0.3349, 0, 0.3281], ["Au", "4i", 0.3891, 0, 0.7242], ["P", "4i", 0.0597, 0, 0.3999], ["P", "4i", 0.2759, 0, 0.9558]], "relaxed_in": "r²SCAN+rVV10", "starting_structure": "a calculated one from the Alexandria database"}, "ground_state": {"method": "r²SCAN+rVV10", "program": "dft", "energy_above_hull_meV_per_atom": 88, "band_gap_eV": 0.0, "band_gap_with_spin_orbit_eV": 0.0, "magnetic_order": "none"}, "notes_on_the_results": {"notes": ["When HSE06 is made self-consistent with spin–orbit coupling, there is still no gap."]}, "run_times": {"this_property": ["HSE06 single point with band energies (9 atoms, 72 k-points, bands at 10 k-points): 18 s on 16 vCPUs (AMD EPYC).", "r²SCAN+SOC single point with band energies (9 atoms, 120 k-points, with a search for the band edges over many further k-points): 20 s on 16 vCPUs (AMD EPYC).", "HSE06+SOC single point with band energies (9 atoms, 72 k-points, bands at 5 k-points): 3.4 min on 16 vCPUs (AMD EPYC).", "r²SCAN single point (9 atoms, 50 k-points): 6 s on 4 vCPUs (Intel Xeon).", "r²SCAN single point (9 atoms, 432 k-points): 11 s on 16 vCPUs (AMD EPYC).", "r²SCAN single point with band energies (9 atoms, 225 k-points, bands at 264 k-points): 13 s on 16 vCPUs (AMD EPYC).", "Together these used 71 vCPU-minutes."]}}